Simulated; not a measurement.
{"material": "Pm-3m ThTe(110) on I4/mmm WSi₂(001)", "family": "joints between two conductors", "design": {"substrate": "WSi2", "film": "ThTe", "fit": 1}, "method": "One abrupt interface between two stoichiometric slabs in vacuum, at 0 K, with the film strained to the substrate. Indices are on the axes of each space group's standard setting. Each crystal was relaxed beforehand in r²SCAN+rVV10 in VASP. The learned potential PET-MAD ranked its faces and endings, and with D3 chose the arrangement, and but for magnetic metals and some other magnets set the film's thinning and inner displacements and each slab's far face, which DFT holds as they are. r²SCAN+rVV10 in our DFT code (PAW, 480 eV, dipole correction) relaxed up to 6 Å on each side of the interface, and the same atoms of each slab alone, for up to three pairs of endings. The values are those of the pair with the highest work of separation less the cost of its two cuts, which is the potential's less what the bare slabs gain in DFT.", "check_against_measurements": {"summary": "The works were compared with published values for 30 pairs. The 6 pairs of solid elements, whose values rest on estimated surface energies, were 0.27 J/m² off (root mean square), but the 24 of a metal on a carbide, nitride or boride, mostly measured as liquid drops and then raised by 28% (the median by which the solid metals' calculated surface energies exceed their liquids' measured surface tensions), were 1.3 J/m² too high on average, and their differences hardly beat predicting none (1.15 against 1.26 J/m²). The work functions of 41 faces, nearly all of elements, were 0.31 eV off, and 0.11 eV too low on average. Works between other compounds, and the distance, are unchecked. About a fifth of the library was added after this comparison: most of its magnets, ordered alloys and semimetals, every crystal of over 24 atoms, and those with Pr, Nd or a noble gas.", "properties": {"work of separation": {"bar": "missed, with an error in a change of 1.18 J/m², against a bar of 0.45 and 1.44 for predicting no change", "least_change_taken_as_resolved": "1.45 J/m²"}, "contact potential": {"bar": "missed, with an error in a change of 0.41 eV, against a bar of 0.30 and 0.82 for predicting no change", "least_change_taken_as_resolved": "0.45 eV"}}}, "warnings": ["Nothing tests whether the two crystals would react, or whether this interface could be grown. Other faces, endings or oxygen contents can give very different values."], "substrate": {"formula": "WSi2", "space_group": "I4/mmm", "lattice_lengths_A": [3.204, 3.204, 7.795], "face": "(001)", "cells_in_the_ending": 1, "outer_planes_before_relaxing": "Si, W at 1.3 Å, Si at 2.6 Å", "bare_work_function_eV": 4.6}, "film": {"formula": "ThTe", "space_group": "Pm-3m", "lattice_lengths_A": [3.852, 3.852, 3.852], "face": "(110)", "cells_in_the_ending": 1, "outer_planes_before_relaxing": "ThTe, ThTe at 2.7 Å", "note": "The lattice lengths are the unstrained crystal's, and the bare levels the strained film's.", "bare_work_function_eV": 2.62}, "fit": "3 cells of ThTe(110) on 6 of WSi₂(001), with [1-11] along [100], in 61.6 Å² and 84 atoms; the film is strained by +1.9% and −4.0% in the plane and +1.1% along its normal", "values": {"work_of_separation_J_per_m2": 2.66, "shortest_distance_across_A": 2.9, "contact_potential_eV": -1.98}, "standard_errors": {}, "definitions": {"work_of_separation_J_per_m2": "The energy to part the interface into two relaxed slabs, with the film still strained.", "shortest_distance_across_A": "The shortest distance between an atom of the substrate and one of the film.", "contact_potential_eV": "The film's work function less the substrate's, on the bare faces that join."}, "search": ["the learned potential PET-MAD, with D3's dispersion, relaxed 32 placings, and has a work of separation of 2.40 J/m² for this one", "WSi₂ ends, before relaxing and in one cell of its face, in Si, W at 1.3 Å, Si at 2.6 Å", "ThTe ends, before relaxing and in one cell of its face, in ThTe, ThTe at 2.7 Å"], "other_endings": [], "bonding": "shortest distance across 2.90 Å (Th–Si, the film's atom first); contacts within 1.17 times their covalent radii and 0.7 Å of both atoms' shortest: Th–Si 16.2 per nm² at 2.90–3.17 Å, Th–W 3.2 per nm² at 3.32 Å", "structure": {"cell_A": [[6.407, 0.0, 0.0], [0.0, 9.611, 0.0], [0.0, 0.0, 38.4]], "symbols": "Si W Si Si W Si Si W Si Si W Si Si W Si Si W Si Si W Si Si W Si Si W Si Si W Si Si W Si Si W Si Si W Si Si W Si Si W Si Si W Si Si W Si Si W Si Th Te Th Te Th Te Th Te Th Te Th Te Th Te Th Te Th Te Th Te Th Te Th Te Th Te Th Te Th Te", "substrate_atoms": 54, "positions_from_the_learned_potential_A": [[1.61, 1.6, 7.13], [0.0, 9.61, 8.41], [1.61, 1.6, 9.66], [0.0, 9.61, 10.97], [1.6, 1.6, 12.26], [0.0, 9.61, 13.56], [1.6, 1.6, 14.87], [0.01, 0.01, 16.14], [1.65, 1.7, 17.43], [1.61, 4.8, 7.13], [0.0, 3.2, 8.41], [1.61, 4.8, 9.66], [0.0, 3.2, 10.97], [1.6, 4.81, 12.26], [0.0, 3.2, 13.55], [1.6, 4.81, 14.87], [6.4, 3.2, 16.08], [1.6, 4.8, 17.43], [1.61, 8.01, 7.13], [0.0, 6.41, 8.41], [1.61, 8.01, 9.66], [0.0, 6.41, 10.97], [1.6, 8.01, 12.26], [0.0, 6.41, 13.55], [1.61, 8.01, 14.87], [0.01, 6.39, 16.12], [1.55, 7.91, 17.44], [4.81, 1.6, 7.13], [3.21, 9.61, 8.41], [4.81, 1.6, 9.66], [3.2, 9.61, 10.97], [4.81, 1.6, 12.26], [3.21, 0.0, 13.56], [4.8, 1.59, 14.87], [3.2, 9.6, 16.14], [4.83, 1.59, 17.42], [4.81, 4.8, 7.13], [3.21, 3.2, 8.41], [4.81, 4.8, 9.66], [3.2, 3.2, 10.97], [4.81, 4.81, 12.26], [3.2, 3.2, 13.55], [4.81, 4.8, 14.84], [3.2, 3.22, 16.12], [4.8, 4.79, 17.39], [4.81, 8.01, 7.13], [3.21, 6.41, 8.41], [4.81, 8.01, 9.66], [3.2, 6.41, 10.97], [4.81, 8.01, 12.26], [3.2, 6.41, 13.55], [4.82, 8.01, 14.87], [3.21, 6.41, 16.08], [4.8, 8.04, 17.42], [3.7, 3.2, 30.89], [0.5, 3.2, 31.27], [5.84, 1.6, 28.4], [4.77, 4.8, 28.33], [3.71, 3.2, 25.63], [0.5, 3.2, 25.63], [5.81, 1.6, 22.96], [4.78, 4.8, 22.98], [3.5, 3.18, 19.56], [0.35, 3.22, 20.34], [5.84, 6.41, 30.89], [2.64, 6.4, 31.27], [1.57, 4.8, 28.4], [0.5, 8.0, 28.33], [5.84, 6.4, 25.63], [2.64, 6.4, 25.63], [1.57, 4.8, 22.91], [0.54, 8.0, 22.84], [6.06, 6.4, 19.54], [2.81, 6.37, 20.34], [1.57, 9.61, 30.89], [4.77, 9.61, 31.27], [3.7, 8.01, 28.4], [2.64, 1.6, 28.33], [1.57, 9.6, 25.63], [4.77, 9.6, 25.63], [3.74, 7.99, 22.96], [2.6, 1.61, 22.84], [1.55, 0.0, 19.82], [4.75, 9.61, 20.34]], "relaxed_positions_A": [[1.61, 1.6, 7.13], [0.0, 9.61, 8.41], [1.61, 1.6, 9.66], [0.0, 9.61, 10.97], [1.6, 1.6, 12.26], [-0.0, 9.62, 13.58], [1.6, 1.6, 14.88], [0.02, 0.03, 16.18], [1.71, 1.61, 17.48], [1.61, 4.8, 7.13], [0.0, 3.2, 8.41], [1.61, 4.8, 9.66], [0.0, 3.2, 10.97], [1.6, 4.81, 12.26], [-0.0, 3.2, 13.58], [1.6, 4.81, 14.88], [6.4, 3.19, 16.12], [1.6, 4.81, 17.48], [1.61, 8.01, 7.13], [0.0, 6.41, 8.41], [1.61, 8.01, 9.66], [0.0, 6.41, 10.97], [1.6, 8.01, 12.26], [0.0, 6.41, 13.57], [1.6, 8.01, 14.88], [0.02, 6.4, 16.14], [1.49, 8.0, 17.48], [4.81, 1.6, 7.13], [3.21, 9.61, 8.41], [4.81, 1.6, 9.66], [3.2, 9.61, 10.97], [4.81, 1.6, 12.26], [3.2, -0.0, 13.58], [4.78, 1.6, 14.89], [3.19, 9.58, 16.18], [4.8, 1.55, 17.45], [4.81, 4.8, 7.13], [3.21, 3.2, 8.41], [4.81, 4.8, 9.66], [3.2, 3.2, 10.97], [4.81, 4.81, 12.26], [3.2, 3.2, 13.57], [4.8, 4.81, 14.85], [3.18, 3.21, 16.14], [4.8, 4.81, 17.36], [4.81, 8.01, 7.13], [3.21, 6.41, 8.41], [4.81, 8.01, 9.66], [3.2, 6.41, 10.97], [4.81, 8.01, 12.26], [3.2, 6.41, 13.58], [4.83, 8.01, 14.89], [3.21, 6.42, 16.12], [4.81, 8.06, 17.45], [3.72, 3.21, 31.04], [0.52, 3.21, 31.42], [5.86, 1.61, 28.55], [4.8, 4.81, 28.49], [3.73, 3.2, 25.78], [0.53, 3.2, 25.78], [5.82, 1.61, 23.04], [4.8, 4.8, 23.19], [3.49, 3.2, 19.45], [0.36, 3.23, 20.45], [5.86, 6.41, 31.04], [2.66, 6.41, 31.42], [1.59, 4.81, 28.55], [0.52, 8.01, 28.49], [5.87, 6.41, 25.78], [2.66, 6.41, 25.78], [1.59, 4.81, 23.01], [0.57, 8.02, 23.09], [6.11, 6.41, 19.45], [2.83, 6.38, 20.45], [1.59, 9.62, 31.04], [4.8, 9.61, 31.42], [3.73, 8.01, 28.55], [2.66, 1.6, 28.49], [1.59, 9.61, 25.78], [4.8, 9.61, 25.78], [3.76, 8.0, 23.04], [2.61, 1.59, 23.09], [1.59, 0.0, 19.91], [4.79, 9.61, 20.43]], "largest_force_eV_per_A": 0.053}, "run_times": ["structure search with the learned potential PET-MAD and D3 (84 atoms): 124 s on 16 vCPUs (AMD EPYC).", "r²SCAN+rVV10 relaxation of a slab in our DFT code, 3 runs (30 to 84 atoms): 71 to 230 s each on 16 vCPUs (AMD EPYC, Intel Xeon).", "r²SCAN+rVV10 single point of a slab in our DFT code, 3 runs (30 to 84 atoms): 42 to 185 s each on 16 vCPUs (Intel Xeon)."]}